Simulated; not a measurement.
{"formula": "SrRhPuO6", "space_group": "P-31c", "property": "altermagnetism and spin splitting", "method": {"name": "r²SCAN+U (U = 1 eV on Pu)", "program": "dft", "known_error": "Its classing of a given order agreed with a second analysis for all 137 antiferromagnets in our tests, so it is as sure as the calculated order and structure."}, "notes": ["These values belong to the calculated collinear order, which may well not be the real one, and another order would have others.", "The values leave out spin–orbit coupling.", "The remaining notes are on the crystal's structure and ground state.", "The moments on plutonium are the spins alone, without the orbital moment, which opposes the spin and is usually as large or larger. The real moments on plutonium, and their order, may be quite different, or they may vanish.", "With spin–orbit coupling a gap in r²SCAN+U is usually too narrow, so it needn't be nearer the real one than the gap without.", "r²SCAN+U can choose the wrong magnetic order, or give one to a crystal that really has none."], "caution": "The crystal's structure or ground state is in some doubt; see the notes after the results.", "structure": {"cell": {"a": 5.223, "c": 11.17}, "sites": [["Sr", "2b", 0, 0, 0], ["Rh", "2c", "1/3", "2/3", 0.25], ["Pu", "2d", "2/3", "1/3", 0.25], ["O", "12i", 0.0022, 0.3592, 0.1489]], "relaxed_in": "r²SCAN+U (U = 1 eV on Pu)", "starting_structure": "a calculated one from the Alexandria database"}, "values": {"is_altermagnet": false, "largest_spin_moment_within_a_sphere_μB": 1.53}, "ground_state": {"method": "r²SCAN+U", "program": "dft", "energy_above_hull_meV_per_atom": 111, "magnetic_order": "antiferromagnetic", "kind_of_order_is_decided_in_this_method": false}, "notes_on_the_results": {"notes": ["In the calculated order, spins are parallel out to 5.22 Å, and opposed in all of the Pu–Pu pairs at 6.35 Å and in all at 8.22 Å. The real crystal's pattern can be another.", "It isn't an altermagnet, since an inversion takes one spin's atoms to the other's, which makes the two spins' bands the same at every k-point. None of the orders that were searched is one.", "The remaining notes are on the crystal's structure and ground state.", "The magnetic order is undecided, since the lowest states are too close to rank with confidence."]}}